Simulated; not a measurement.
{"formula": "Tl3CuO2", "space_group": "Pnnm", "property": "spin–orbit splittings at the band edges", "method": {"name": "r²SCAN with spin–orbit coupling", "program": "dft", "known_error": "In our tests on 11 semiconductors with no atom heavier than tellurium, r²SCAN's split-off energies were typically 5% under the measured ones (in Carrier and Wei, arXiv:cond-mat/0403409), while its gaps are usually too narrow, and its spin splittings have had only one test against measurement (Sakano et al., arXiv:1205.3005)."}, "notes": ["The bands, and so the gap, were made self-consistent with spin–orbit coupling, with no atom moved.", "The remaining notes are on the crystal's structure and ground state.", "r²SCAN binds monovalent Cu in oxides too weakly against divalent Cu and the metal, by about 0.1 eV for each Cu atom in our test against measurement. So it makes Cu₂O unstable against CuO and Cu, though the real one is stable.", "r²SCAN+rVV10 puts Cu's and Ag's filled d levels too high, so such a compound's gap is typically 0.8 to 1.5 eV too narrow, and can close.", "With spin–orbit coupling a gap in r²SCAN+rVV10 is usually too narrow, so it needn't be nearer the real one than the gap without."], "values": {"r²SCAN_gap_without_the_coupling_eV": 0.17, "r²SCAN_gap_with_the_coupling_eV": 0.0}, "structure": {"cell": {"a": 6.43, "b": 11.382, "c": 3.511}, "sites": [["Tl", "2a", 0, 0, 0], ["Tl", "4g", 0.348, 0.2382, 0], ["Cu", "2c", 0, 0.5, 0], ["O", "4g", 0.2107, 0.6032, 0]], "relaxed_in": "r²SCAN+rVV10", "starting_structure": "a calculated one from the Alexandria database"}, "ground_state": {"method": "r²SCAN+rVV10", "program": "dft", "energy_above_hull_meV_per_atom": 104, "magnetic_order": "none"}, "notes_on_the_results": {"notes": ["With the coupling any gap is under 0.05 eV in this functional, so there are no band edges to tell of.", "HSE06 with the coupling keeps a gap, of 0.49 eV."]}, "run_times": {"this_property": ["r²SCAN single point, 2 runs (12 atoms): 14 s (36 k-points) and 29 s (162 k-points) on 4 vCPUs (Intel Xeon).", "r²SCAN single point with band energies (12 atoms, 135 k-points, bands at 108 k-points): 10 s on 16 vCPUs (Intel Xeon).", "r²SCAN single point with band energies (12 atoms, 135 k-points, bands at 18 k-points): 15 s on 4 vCPUs (Intel Xeon).", "r²SCAN+SOC single point with band energies (12 atoms, 60 k-points, with a search for the band edges over many further k-points): 23 s on 16 vCPUs (Intel Xeon).", "Together these used 13 vCPU-minutes."]}}